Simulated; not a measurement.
{"formula": "Sr2InNpO6", "space_group": "P2_1/c", "property": "magnetic ordering temperature, exchange couplings and magnons", "method": {"name": "r²SCAN+U (U = 1 eV on Np) fit to collinear orders' energies, with a classical Monte Carlo", "program": "The DFT code and UppASD 6.0.2", "known_error": "Our tests had too few crystals with such spins to give its error."}, "notes": ["These values belong to the calculated collinear order, which may well not be the real one, and another order would have others.", "The couplings are from the energies of collinear orders, with the relaxed crystal held. 17 runs were made, in cells of up to 40 atoms. The k-meshes have 16 to 36 points.", "The Curie–Weiss temperature is much rougher than an ordering temperature, and can have the wrong sign where couplings compete.", "With the same couplings, quantum spins S would have mean-field and Curie–Weiss temperatures (S + 1)/S times as large as these classical ones.", "With a U the couplings and magnons may still be too strong. Classical spins order too low, which can hide that in the temperature.", "The remaining notes are on the crystal's structure and ground state.", "The ground state's moments on neptunium are the spins alone, without the orbital moments that spin–orbit coupling brings. The real moments on neptunium, and their order, may be quite different, or they may vanish.", "With spin–orbit coupling a gap in r²SCAN+U is usually too narrow, so it needn't be nearer the real one than the gap without.", "r²SCAN+U can choose the wrong magnetic order, or give one to a crystal that really has none."], "caution": "The crystal's structure or ground state is in some doubt; see the notes after the results.", "values": {"neel_temperature_K": null}, "structure": {"cell": {"a": 5.896, "b": 5.959, "c": 10.191, "beta": 125.24}, "sites": [["Sr", "4e", 0.2383, 0.0403, 0.7484], ["In", "2a", 0, 0, 0], ["Np", "2d", 0.5, 0, 0.5], ["O", "4e", 0.1618, 0.2066, 0.4548], ["O", "4e", 0.2445, 0.712, 0.4517], ["O", "4e", 0.344, 0.0292, 0.2539]], "relaxed_in": "r²SCAN+U (U = 1 eV on Np)", "starting_structure": "a calculated one from the Alexandria database"}, "ground_state": {"method": "r²SCAN+U", "program": "dft", "energy_above_hull_meV_per_atom": 10, "magnetic_order": "antiferromagnetic", "kind_of_order_is_decided_in_this_method": false}, "notes_on_the_results": {"notes": ["Because of the f moments of Np, none of the figures below is given as a value.", "They are fitted to E = −Σ J e·e over pairs of unit vectors, so a positive J favours parallel spins. There are 6 couplings, out to 8.4 Å, which take in those of longer bonds. Of the couplings, 1 is too small to tell from none, and taken as none. The fit has no separate term for one bond within that reach, at 8.38 Å, so its coupling is either missing or taken in by others. The fit misses the energies by 0.00 meV per spin, where those energies span 1.6 meV per spin. The spins are Np 2.0 μB, by the orders' net moments. Spin–orbit coupling is left out, and the functional describes the f moments of Np badly, so what follows may be far from the truth.", "The chief couplings in meV, each with the first atom's number of such neighbours and how their spins lie: Np–Np +0.30 (4 at 5.90 Å, parallel), −0.09 (4 at 5.90 Å, opposed), −0.03 (2 at 5.90 Å, opposed), −0.02 (2 at 5.96 Å, parallel), −0.01 (2 at 8.38 Å, opposed).", "All of one atom's couplings add up to: Np +1.62 meV. In such a sum each counts as positive where it favours this order. In the model, parallel spins lie 0.46 meV per spin above this order, with the structure held.", "In the model this order is stable against every small turn, so no spiral, canting or other order lies lower.", "In a classical Monte Carlo (UppASD) it orders at 4.6 K, against 6.3 K in mean field. The Curie–Weiss temperature is +2.7 K for these classical spins.", "Magnons, by UppASD's linear spin-wave theory without anisotropy: their band is 2.9 meV wide, and long waves travel at 0.60 km/s in the fastest direction and 0.33 in the slowest.", "The remaining notes are on the crystal's structure and ground state.", "The magnetic order is undecided, since the lowest states are too close to rank with confidence.", "The gap depends on the order: in r²SCAN+U and on the same k-points, another state, with a net moment of 2.0 μB per formula unit, has a gap that is 0.23 eV narrower.", "The ground state's band edges weren't searched for again with spin–orbit coupling, so its gap with that may be too wide."]}, "run_times": {"this_property": ["r²SCAN+U single point, 16 runs (spin-polarised): from 18 s (20 atoms, 36 k-points) to 2.0 min (40 atoms, 18 k-points) on 16 vCPUs, summing to 18 min.", "r²SCAN+U single point (20 atoms, 36 k-points, spin-polarised): 91 s on 4 vCPUs (Intel Xeon).", "UppASD, classical Heisenberg Monte Carlo temperature scan with the model's ground state and spin waves (4 spins and 28 couplings per cell, supercells of some thousands of spins): 18 s on 16 vCPUs (AMD EPYC).", "Together these used 5.0 vCPU-hours."]}}